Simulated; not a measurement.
{"formula": "CdZnTe2", "space_group": "Cm", "property": "point defect", "of": {"defect": "Mn on Zn's site", "site": ["Zn", "2a", 0.4938, 0, 0.4858]}, "method": {"name": "r²SCAN+rVV10 supercell at one k-point, searched from several starting structures in PBEsol, corrected for its size, and set against HSE06's band edges", "program": "VASP 6.6.1, with our DFT code for the band edges and the permittivity, and pydefect 0.10.1 for the correction", "known_error": "Twenty-nine levels of Ti to Cu, nearly all in tetrahedral semiconductors, were 0.2 eV from measured ones on average, but both in gaps of over 3.5 eV were 0.8 too high; formation energies were 0.5 eV off for Schottky and Frenkel pairs, nearly all in halides, and a like calculation of neutral oxygen vacancies was 0.8 eV off."}, "notes": ["Charges from +3 to −1 were calculated, in a supercell of 48 atoms whose images lie 11.8 Å apart. There, at one mean-value k-point, away from Γ, VASP relaxed 27 defect structures with PBEsol, and then, with r²SCAN+rVV10, the best at each charge that the defect held. A relaxation stops, often at its first step in the second functional, once it is predicted to gain under 4 meV more in the first or 8 meV in the second, and that gain is counted. One that runs out of steps may have up to 50 meV left. The size correction (after Kumagai and Oba) uses a static permittivity of 10.5 to 10.6 by axis. Of two sites it is on the one that is lowest at a charge of +3, by 0.06 eV in PBEsol. Its other charges were started only there, and on another site its levels may differ.", "Where Mn has a partly filled d or f shell, its levels are less sure, since r²SCAN misplaces such a shell.", "The remaining notes are on the crystal's structure and ground state.", "The gap in r²SCAN+rVV10 is typically 20 to 30% too narrow, by our tests.", "With spin–orbit coupling a gap in r²SCAN+rVV10 is usually too narrow, so it needn't be nearer the real one than the gap without."], "caution": "Some of these results are doubtful; see the notes after them.", "structure": {"cell": {"a": 14.74, "b": 4.433, "c": 7.747, "beta": 99.74}, "sites": [["Cd", "2a", 0, 0, 0], ["Cd", "2a", 0.2449, 0, 0.7371], ["Zn", "2a", 0.4938, 0, 0.4858], ["Zn", "2a", 0.7488, 0, 0.2468], ["Te", "2a", 0.1938, 0, 0.0712], ["Te", "2a", 0.4383, 0, 0.7911], ["Te", "2a", 0.6753, 0, 0.5347], ["Te", "2a", 0.9306, 0, 0.3174]], "relaxed_in": "r²SCAN+rVV10", "starting_structure": "a calculated one from the Alexandria database"}, "values": {"host_band_gap_eV": 1.83, "stable_charges": [0], "transition_levels": [], "formation_energy_with_fermi_level_at_valence_band_top_eV": {"0": 0.03, "-1": 2.63}, "formation_energy_with_fermi_level_in_mid_gap_eV": 0.03, "growth_for_these_energies": {"favours_the_defect": "most", "chemical_potentials_from_elements_at_0_K_eV": {"Mn": -1.06, "Zn": -0.99}, "in_equilibrium_with": ["the phases into which the crystal would decompose, in its place", "solid CdTe from the Materials Project", "solid MnTe from our own calculations"]}, "unpaired_electrons": {"0": 5}}, "ground_state": {"method": "r²SCAN+rVV10", "program": "our DFT code", "energy_above_hull_meV_per_atom": 8, "magnetic_order": "none"}, "notes_on_the_results": {"notes": ["Aligned by the mean electrostatic potential, HSE06's valence-band top lies 0.24 eV below r²SCAN+rVV10's, and its conduction-band bottom 0.20 eV above r²SCAN+rVV10's, whose gap is 1.39 eV with the supercell's settings. These values leave out spin–orbit coupling, which narrows the ground state's gap by 0.25 eV. Unless it is said below, a deep level stays put while those edges move, so its depth changes by that edge's shift.", "The defect is neutral at every Fermi level, with no level in the gap.", "At a charge of 0, with five unpaired electrons and 97% of the atoms' spin on one Mn, it has 4 Te at 2.70 to 2.73 Å, where Zn had 4 Te at 2.63 to 2.66 Å.", "These energies put the crystal 8 meV per atom above its competing phases of other formulas, which is within the functional's error, so it is taken as level with them, which narrows the chemical potentials' range or fixes them.", "These numbers aren't settled, and are only for information. With the Fermi level at the valence-band top, the formation energy came out at 2.93 eV at a charge of +3.", "Elemental Mn is taken as antiferromagnetic, body-centred cubic δ-Mn. That came out below α-Mn, the real form at room temperature, in the collinear magnetic orders that we calculated.", "At a charge of −1, where it isn't stable, the last carriers may be the band's own, which only so small a cell holds near the defect. Only the nearest neighbours are listed, so longer bonds may be left out.", "Another form of this crystal is 4 meV per atom lower, so this one may be unstable to a distortion that this supercell can't hold."]}, "run_times": {"this_property": ["Our DFT code, r²SCAN single point, 2 runs (8 atoms): 8 s (36 k-points) and 20 s (160 k-points) on 4 vCPUs (AMD EPYC).", "Our DFT code, r²SCAN single point with band energies, 3 runs (8 atoms): from 9 s (36 k-points, bands at 11 k-points) to 29 s (36 k-points, bands at 100 k-points) on 4 vCPUs (AMD EPYC), summing to 56 s.", "Our DFT code, HSE06 single point (8 atoms, 72 k-points): 2.2 min on 16 vCPUs (AMD EPYC).", "Our DFT code, r²SCAN DFPT Γ-point phonons, permittivity and Born charges with their ground state (8 atoms, 96 k-points, 432-point k-mesh for the density and further k-points of its own for the field's response): 3.7 min on 16 vCPUs (AMD EPYC).", "pydefect, finite-size charge corrections, 27 runs: 2 to 4 s each on 4 vCPUs (AMD EPYC), summing to 76 s.", "Its runs, timed or not, include those on the perfect crystal, and any on an element, but not those behind its hull of competing phases."]}}